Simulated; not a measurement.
{"formula": "Ba4As2S", "space_group": "Fd-3m", "property": "Bader charges", "method": {"name": "r²SCAN+rVV10, with Bader's analysis of the density", "program": "our DFT code", "known_error": "In our tests on over 100 crystals, our DFT code's and VASP's mean charges of an element differed by 0.01 e in the median, and by about 0.3 e at most, in perchlorates, where our DFT code's match a calculation with all the electrons."}, "notes": ["A Bader charge is not an oxidation state: in a salt it's usually smaller, and in an alloy it also counts how the atoms share the space.", "Our own script averages the atoms' charges, and gives any maximum of the density on a bond between two like atoms of a non-metal or metalloid to those atoms."], "caution": "The crystal's structure or ground state is in some doubt; see the notes after the results.", "structure": {"origin_choice": 2, "cell": {"a": 13.466}, "sites": [["Ba", "32e", 0.2409, 0.2409, 0.2409], ["As", "16c", 0, 0, 0], ["S", "8b", 0.375, 0.375, 0.375]], "relaxed_in": "r²SCAN+rVV10", "starting_structure": "a calculated one from the Alexandria database"}, "values": {"mean_charges_e": {"Ba": 1.33, "As": -1.89, "S": -1.54}, "mean_basin_volumes_Å3": {"Ba": 35.3, "As": 51.7, "S": 55.1}}, "ground_state": {"method": "r²SCAN+rVV10", "program": "our DFT code", "energy_above_hull_meV_per_atom": 164, "magnetic_order": "none"}, "notes_on_the_results": {"notes": ["The remaining notes are on the crystal's structure and ground state.", "The crystal lies 164 meV per atom above another structure of this formula, one built by analogy with a form of Ca₄As₂S, in space group I-42d.", "At its size, the gap in r²SCAN+rVV10 is typically 20 to 40% too narrow, by our tests, and can be under half the real one."]}, "run_times": {"this_property": ["Our DFT code, r²SCAN+rVV10 single point with Bader charges (14 atoms, 4×4×4 k-mesh): 30 s on 4 vCPUs (AMD EPYC)."]}}